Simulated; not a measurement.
{"subject": "Segregation of Cl in place of Al to the metastable form of the Σ5 (310)[001] symmetric tilt boundary of CuAl2 (θ phase)", "series": ["Guests in place of Al at the metastable form of the Σ5 (310)[001] symmetric tilt boundary of CuAl2 (θ phase), in which the guest changes", "Cl in place of Al at the grain boundaries of CuAl2 (θ phase), in which the boundary changes"], "method": "Plane-wave PAW r²SCAN, at a cutoff of 450 eV, with no spin–orbit coupling, zero-point energy or entropy. The periodic cell has 168 sites and one guest for every 0.91 nm² of the boundary, 9.6 Å from its images. Its size is fixed, and its second boundary, whose atoms are held, is 13.4 Å away. The learned potential PET-MAD proposed forms at the boundary from 84 starts. r²SCAN relaxed 8 of those forms, mostly the likeliest to be lowest. The perfect crystal, in a cell of 96 sites, was searched likewise. Throughout, the perfect crystal included, the guest replaces one Al atom. It may prefer another sort of site, which isn't compared here. A guest beside a vacancy wasn't tried, and a large one may lie lower there. Relaxations ran to 0.015 eV/Å, looser than the program's default, on 4 k-points with a Gaussian smearing of 0.25 eV. Each energy is a single point on 23 k-points, at a smearing of 0.15 eV, with a search for lower electronic states, extrapolated to no smearing. In those the program solves a few k-points and interpolates to the rest, which isn't its default, and the search's trials take a coarser mesh. The other cells' meshes are about as dense. The other methods are such single points on r²SCAN's lowest structures, scaled to their own volume of CuAl2: PBEsol (390 eV, lengths × 1.0011) and RPBE (390 eV, lengths × 1.0199). Neighbours are an element's atoms up to 1.25 times as far as its nearest. A Bader charge is left out where the program warned that the basins are ill-defined. A segregation energy is a form's energy less that of the guest's lowest form in the perfect crystal, so a negative one means that the boundary binds it. Whether the guest would dissolve or precipitate isn't tested.", "known_errors": "In our tests on 6 cases in conducting compounds, twice the area moved the lowest segregation energy by 0.03 eV on average (3% of the mean size, and at most 0.05 eV), and the change in the work of separation by 0.02 eV on average (2% of the mean size, and at most 0.03 eV). Harder searches on other potentials found a form over 0.05 eV lower, in the bulk or at the boundary, in 1 of 20 random cases, and on the faces in 1 of 20. The wider cells were of NiAl, RuAl and TiN, the searches were in those, ZrN and TaN, and neither had a silicide or an antisite.", "lab_check": "Too few measurements could be compared to pass or fail our segregation energies in conducting compounds. Against the only one, a loosely measured free energy in NiAl, r²SCAN bound the guest too strongly, by 438% of the measured size.", "clean_boundary": {"method": "r²SCAN", "crystal": "θ phase", "sigma": 5, "disorientation_deg": 36.87, "energy_J_m2": 0.562, "excess_volume_A": 0.13, "work_of_separation_J_m2": 2.14, "roomiest_hole_radius_A": 2.15, "roomiest_hole_radius_in_the_bulk_A": 1.85, "repeat_in_coincidence_cells": 1, "found_by": "A search of 3,098 trials on interatomic potentials, ranked by the learned PET-MAD, varied the grains' slide, the boundary's number of atoms and its repeat, at the crystal's composition. r²SCAN relaxed the lowest candidates, and this is the lowest of those that ended soundly, or the simplest that ties with it. "}, "doubts": ["Some of these results are doubtful; see the notes after them."], "in_the_perfect_crystal": [{"form": "in place of Al", "r²SCAN": {"site_without_the_guest": {"neighbours": "4 Cu at a mean 2.56 Å and 11 Al at a mean 3.04 Å", "Voronoi_volume_A3": 15.6}, "guest_off_that_site_A": 1.29, "guest_to_neighbours_A": {"Al": [2.39, 2.39, 2.43, 2.99], "Cu": [2.83, 2.83, 3.42, 3.42, 3.48, 3.49]}, "guest_Voronoi_volume_A3": 18.1, "largest_move_of_the_host_A": 0.47}}], "at_the_boundary": [{"form": "off its site, 0.6 Å from the plane, with one Al site left empty 1.6 Å away", "such_places_per_nm2": 2.2, "r²SCAN": {"site_without_the_guest": {"neighbours": "2 Cu at a mean 2.54 Å and 7 Al at a mean 2.81 Å", "Voronoi_volume_A3": 17.2}, "guest_off_that_site_A": 1.55, "guest_to_neighbours_A": {"Al": [2.35, 2.48, 2.62], "Cu": [3.24, 3.45, 3.47, 3.71, 3.88, 3.91, 4.04]}, "guest_Voronoi_volume_A3": 21.5, "largest_move_of_the_host_A": 0.59, "guest_Bader_charge_e": -1.03, "segregation_energy_eV": -1.87}}, {"form": "in place of Al, 0.6 Å from the plane", "such_places_per_nm2": 2.2, "r²SCAN": {"site_without_the_guest": {"neighbours": "4 Cu at a mean 2.62 Å and 8 Al at a mean 2.97 Å", "Voronoi_volume_A3": 16.2}, "guest_off_that_site_A": 1.32, "guest_to_neighbours_A": {"Al": [2.34, 2.54, 2.6, 2.66]}, "guest_Voronoi_volume_A3": 19.6, "largest_move_of_the_host_A": 0.56, "segregation_energy_eV": -1.05}}, {"form": "in place of Al, 0.4 Å from the plane (the roomiest site)", "such_places_per_nm2": 2.2, "r²SCAN": {"site_without_the_guest": {"neighbours": "4 Cu at a mean 2.67 Å and 10 Al at a mean 3.19 Å", "Voronoi_volume_A3": 18.6}, "guest_off_that_site_A": 1.2, "guest_to_neighbours_A": {"Al": [2.35, 2.69], "Cu": [2.97, 2.97, 3.7]}, "guest_Voronoi_volume_A3": 20.7, "largest_move_of_the_host_A": 0.3, "segregation_energy_eV": -0.88}}, {"form": "in place of Al, 1.7 Å from the plane", "such_places_per_nm2": 2.2, "r²SCAN": {"site_without_the_guest": {"neighbours": "10 Al at a mean 2.89 Å and 4 Cu at a mean 2.63 Å", "Voronoi_volume_A3": 14.7}, "guest_off_that_site_A": 1.42, "guest_to_neighbours_A": {"Al": [2.35, 2.4, 2.49], "Cu": [2.84, 3.12, 3.17, 3.48]}, "guest_Voronoi_volume_A3": 19.4, "largest_move_of_the_host_A": 1.17, "segregation_energy_eV": -0.8}}, {"form": "off its site, 0.7 Å from the plane, with one Al site left empty 2.5 Å away", "such_places_per_nm2": 2.2, "r²SCAN": {"site_without_the_guest": {"neighbours": "4 Cu at a mean 2.53 Å and 10 Al at a mean 3.08 Å", "Voronoi_volume_A3": 16.1}, "guest_off_that_site_A": 2.54, "guest_to_neighbours_A": {"Al": [2.37, 2.47, 2.51, 2.89], "Cu": [3.03, 3.4, 3.61, 3.74, 3.78]}, "guest_Voronoi_volume_A3": 21.0, "largest_move_of_the_host_A": 1.43, "segregation_energy_eV": -0.71}}, {"form": "off its site, 0.8 Å from the plane, with one Al site left empty 2.4 Å away", "such_places_per_nm2": 2.2, "r²SCAN": {"site_without_the_guest": {"neighbours": "4 Cu at a mean 2.56 Å and 10 Al at a mean 3.02 Å", "Voronoi_volume_A3": 16.6}, "guest_off_that_site_A": 2.39, "guest_to_neighbours_A": {"Al": [2.44, 2.45, 2.55, 2.75], "Cu": [3.04, 3.41, 3.62, 3.76, 3.76]}, "guest_Voronoi_volume_A3": 21.9, "largest_move_of_the_host_A": 1.44, "segregation_energy_eV": -0.65}}], "lowest_form": {"segregation_energy_eV": {"r²SCAN": -1.87, "PBEsol": -1.61, "RPBE": -1.52}, "agreement": "The methods agree on the sign. In r²SCAN, PBEsol and RPBE the boundary binds the guest. They span 0.35 eV, or 19% of the largest."}, "cohesion": {"method": "The cell is parted at the weakest cut that was found for the clean boundary (others may be as weak) by 13 Å of vacuum, with a dipole correction, and relaxed. The change in the work of separation is the guest's energy on the faces less that in its lowest form at the boundary (Rice and Wang's measure), so a positive one strengthens it and a negative one embrittles it. This is ideal brittle parting, with no plasticity, and it matters only as far as the guest gathers there. r²SCAN relaxed 5 of the potential's forms on the faces.", "lab_check": "Too few measurements could be compared to pass or fail our changes to cohesion in conducting compounds. r²SCAN had the right sign for 0 of 2 guests that mechanical tests find to strengthen NiAl's boundaries, or for 2 of 2 with the guest left where the cut finds it. No other compound was checked.", "with_the_guest_in_its_lowest_form_on_or_just_under_either_face": {"form": "1.4 Å beyond the outermost plane of a face that ends in Al and Cu, with one Al site left empty 2.0 Å away", "r²SCAN": {"site_without_the_guest": {"neighbours": "2 Cu at a mean 2.58 Å and 4 Al at a mean 2.71 Å"}, "guest_off_that_site_A": 2.02, "guest_to_neighbours_A": {"Al": [2.34, 2.39]}, "largest_move_of_the_host_A": 0.18, "guest_Bader_charge_e": -0.92, "change_in_work_function_eV": 0.05, "segregation_energy_eV": -3.33}, "change_in_work_of_separation_eV_per_guest": {"r²SCAN": -1.46, "PBEsol": -1.59, "RPBE": -1.67}, "at_this_coverage": {"r²SCAN": {"J_m2": -0.26, "percent_of_the_clean_work": -12.0}}, "agreement": "The methods agree on the sign. In r²SCAN, PBEsol and RPBE it lowers the work of separation of the boundary. They span 0.21 eV, or 13% of the largest."}, "with_the_guest_left_where_that_cut_finds_it": {"form": "1.7 Å beyond the outermost plane of a face that ends in Al and Cu, with one Al site left empty 3.8 Å away", "r²SCAN": {"site_without_the_guest": {"neighbours": "2 Cu at a mean 2.57 Å and 8 Al at a mean 2.92 Å"}, "guest_off_that_site_A": 3.76, "guest_to_neighbours_A": {"Al": [2.15]}, "largest_move_of_the_host_A": 2.05, "guest_Bader_charge_e": -0.85, "change_in_work_function_eV": 0.34, "segregation_energy_eV": -3.02}, "change_in_work_of_separation_eV_per_guest": {"r²SCAN": -1.14, "PBEsol": -1.18, "RPBE": -1.41}, "at_this_coverage": {"r²SCAN": {"J_m2": -0.2, "percent_of_the_clean_work": -9.4}}, "agreement": "The methods agree on the sign. In r²SCAN, PBEsol and RPBE it lowers the work of this parting, which isn't the easiest. They span 0.27 eV, or 19% of the largest."}}, "structure": {"about": "The lowest form at the boundary, relaxed in r²SCAN, in Å, from the guest outwards. The boundary is normal to z.", "cell": [[9.599, 0.0, 0.0], [-2.4, 9.489, 0.0], [0.0, 0.0, 26.826]], "atoms": "Cl 0.00 0.00 0.00; Al 1.14 2.05 -0.14; Al 1.17 -1.62 1.48; Al -1.28 0.71 2.17; Al -1.21 -1.88 -1.96; Al 1.27 0.47 -2.74; Cu 0.02 -3.23 -0.24; Cu 0.00 2.60 -2.28; Cu -0.03 2.89 1.91; Al -1.29 -2.61 2.10; Cu -0.03 -0.91 3.59; Al -3.43 1.44 0.10; Al 3.59 0.90 -0.68; Cu 2.37 -3.06 -0.21; Al 1.18 1.33 3.47; Cu -2.42 -3.06 -0.18; Al -3.57 -1.13 1.19; Al -1.16 3.79 -0.45; Al 1.25 -2.89 -2.48; Cu -2.39 2.48 -2.13; Al -1.23 1.01 -3.80; Cu 2.39 2.83 1.85; Cu 2.41 2.57 -2.21; Cu -2.40 2.83 1.88; Al 3.61 0.61 1.99; Cu 0.01 -1.23 -4.00; Al 3.58 -1.49 -1.80; Al -3.63 0.30 -2.41; Cu 2.38 -0.88 3.57; Cu -2.42 -0.90 3.61; Cu -2.41 -1.24 -4.01; Al 1.19 4.64 0.79; Al 1.12 -4.35 1.86; Al 3.68 -2.47 2.04; Cu 2.42 -1.24 -4.06; Al 1.19 -3.06 4.10; Al -3.67 1.35 3.53; Al -1.15 -4.71 -2.07; Al -3.68 -2.90 -2.46; Al -1.22 3.15 4.15; Al 3.53 4.06 -0.58; Al -1.21 0.70 5.24; Al 1.22 2.85 -4.46; Al 3.69 1.04 -3.85; Cu 4.81 -3.02 -0.20; Al -1.19 -3.45 -4.39; Al 1.22 0.38 -5.60; Al -3.65 4.40 0.58; Al -1.18 4.20 -3.74; Cu -4.77 2.56 -2.09; Al 1.19 4.54 3.48; Cu -4.84 2.81 1.85; Al -3.57 -4.32 1.84; Al -1.21 -2.41 5.32; Al 1.19 -0.59 5.88; Cu 4.79 -0.89 3.60; Al 3.56 -4.63 -1.98; Al -3.61 -3.05 4.11; Al 3.58 3.14 4.10; Al -3.59 2.82 -4.38; Al 3.59 0.71 5.23; Cu 4.81 -1.23 -4.03; Al -1.19 -1.01 -6.26; Al 1.21 -2.79 -5.69; Al 1.20 2.58 5.87; Al -3.58 0.39 -5.57; Al 3.61 -3.45 -4.37; Al 3.61 4.20 -3.73; Al -1.19 2.22 -6.20; Al -3.62 4.48 3.45; Al 3.58 -2.39 5.31; Al -3.62 -0.60 5.90; Al -3.59 -2.78 -5.69; Cu -0.01 -4.66 5.64; Al 3.62 -1.03 -6.29; Al -3.61 2.59 5.90; Cu 0.02 4.48 -5.99; Al 3.63 2.24 -6.22; Cu 0.01 1.04 7.49; Cu 2.40 -4.66 5.64; Cu -2.41 -4.67 5.64; Cu 0.02 0.62 -7.79; Cu -2.38 4.46 -5.96; Al 1.21 -2.99 7.13; Cu 2.42 4.47 -5.97; Al -1.18 -1.19 7.72; Cu -2.39 1.03 7.49; Cu 2.41 1.04 7.48; Al -1.20 3.27 7.26; Cu -2.38 0.63 -7.78; Cu 2.42 0.63 -7.79; Al 1.22 2.88 -7.56; Al -1.18 -3.40 -7.56; Al 1.22 -1.65 -8.12; Al -3.59 -3.00 7.13; Al 3.62 -1.19 7.71; Al 3.60 3.26 7.25; Cu 4.79 -4.66 5.64; Al -3.57 2.88 -7.55; Cu -4.78 4.47 -5.95; Cu -4.79 1.04 7.50; Al -3.57 -1.65 -8.12; Al 3.63 -3.41 -7.58; Al -1.19 -4.39 7.86; Cu -4.77 0.63 -7.79; Al 1.22 -0.53 9.06; Al -1.18 -1.00 -9.31; Al 1.22 2.69 9.07; Al 1.22 -4.74 -8.23; Al -1.17 2.29 -9.29; Al 3.60 -4.39 7.86; Cu 0.02 -2.74 9.35; Al -3.58 -0.53 9.07; Al -1.18 1.36 9.74; Cu -2.37 -2.73 9.36; Al 3.63 -1.01 -9.31; Cu 2.43 -2.73 9.35; Al 1.23 0.87 -9.97; Al -3.58 2.69 9.08; Al -3.57 -4.74 -8.22; Al 3.63 2.30 -9.29; Cu 0.03 -3.15 -9.86; Al 3.62 1.36 9.74; Al -3.57 0.87 -9.97; Cu -2.37 -3.15 -9.86; Cu 2.43 -3.16 -9.87; Al -1.17 4.51 9.63; Al 1.23 4.12 -9.97; Cu 4.81 -2.74 9.35; Al -1.17 -1.07 10.92; Al 3.63 4.51 9.62; Al -3.57 4.12 -9.96; Cu 4.83 -3.15 -9.87; Al 1.23 0.70 11.41; Al 3.63 -1.07 10.92; Al 1.23 -1.56 -11.42; Al -1.17 0.21 -11.58; Cu 0.04 3.02 11.33; Cu 0.01 2.56 -11.50; Al 1.23 -2.34 11.51; Al -1.17 -4.22 11.04; Cu -2.38 3.02 11.34; Al -3.57 0.70 11.41; Cu 2.42 3.02 11.33; Cu -2.35 2.56 -11.50; Cu 2.45 2.56 -11.50; Al -3.57 -1.56 -11.42; Al 3.63 0.21 -11.58; Al -3.57 -2.34 11.51; Al 3.63 -4.21 11.04; Al 1.23 -4.70 -11.48; Al -1.17 -2.88 -12.23; Cu -4.76 3.02 11.34; Cu -4.79 2.56 -11.50; Al 1.23 0.93 -12.73; Al -3.57 -4.70 -11.48; Al 3.63 -2.88 -12.23; Al -1.17 1.57 12.94; Cu 0.01 -0.96 13.19; Al -3.57 0.93 -12.73; Cu -2.34 -0.96 13.19; Cu 2.46 -0.96 13.19; Al 3.63 1.57 12.94; Al 1.23 -4.65 12.65; Al 1.23 3.93 -13.24; Al -3.57 -4.65 12.65; Cu 4.81 -0.96 13.19; Al -3.57 3.93 -13.24"}, "notes_on_the_results": {"doubts": ["Some forms at the boundary were set aside, since their host stayed below the clean cell's energy without the guest. So that cell isn't its own lowest form."]}, "run_times": ["relaxations with the learned potential PET-MAD, which propose the guest's sites, 3 runs (96 to 168 atoms): 158 to 803 s each on 16 vCPUs (AMD EPYC).", "r²SCAN relaxation, 34 runs (96 to 168 atoms): 84 to 1,947 s each on 8 vCPUs (AMD EPYC, Intel Xeon).", "r²SCAN single point, with a search for lower electronic states, in the DFT code, 2 runs (96 atoms): 319 to 375 s each on 8 vCPUs (AMD EPYC).", "PBEsol stresses of the perfect crystal, for its lattice, in the DFT code (6 atoms): 51 s on 16 vCPUs (AMD EPYC).", "PBEsol single point, with a search for lower electronic states, in the DFT code, 2 runs (96 atoms): 161 to 176 s each on 8 vCPUs (AMD EPYC).", "RPBE stresses of the perfect crystal, for its lattice, in the DFT code (6 atoms): 49 s on 16 vCPUs (AMD EPYC).", "RPBE single point, with a search for lower electronic states, in the DFT code, 2 runs (96 atoms): 208 to 210 s each on 8 vCPUs (AMD EPYC).", "r²SCAN single point, with a search for lower electronic states, in the DFT code, 4 runs (168 atoms): 38 to 45 s each on one H200.", "r²SCAN single point, with a search for lower electronic states, in the DFT code, 6 runs (168 atoms): 686 to 911 s each on 16 vCPUs (AMD EPYC).", "PBEsol single point, with a search for lower electronic states, in the DFT code, 5 runs (168 atoms): 22 to 32 s each on one H200.", "RPBE single point, with a search for lower electronic states, in the DFT code, 5 runs (168 atoms): 24 to 34 s each on one H200."]}